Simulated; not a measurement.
{"material": "amorphous SiO₂/largely crystalline HfO₂ with an oxide layer of 75% U and 25% Be", "family": "dipole layers between amorphous silica and largely crystalline hafnia", "design": {"dopant": "Be", "codopant": "U", "share": 75}, "added_cations_1e14_per_cm2": {"Be": 1.81, "U": 5.44}, "method": "Learned potentials made this structure. NEP89 quenched the two films, and PET-MAD relaxed them, and then, with every mass set to 25 u, melted the middle of the stack at 5000 K, held it at 3200 K for 4.5 ps, cooled it to 1400 K in 9 ps and then to 100 K, and relaxed it. r²SCAN at 500 eV (PAW, Γ point, dipole correction) then relaxed it for up to 12 steps, towards 0.12 eV/Å. Atoms tagged 0 stayed where the potentials put them, and those tagged 2 moved as one body. The undoped stacks' and crystalline oxides' values were calculated beforehand in the DFT code, with the same PAW files. A threshold shift is the vacuum step of a blank, which is the same stack with a layer of HfO₂, less this stack's.", "check_against_measurements": "This method missed its check: for six elements, differences between mean shifts were 0.32 V off, where 0.25 was allowed and predicting no change gives 0.44. That supports a large change's direction, and not its size. The other quantities are unchecked. No measured shift was compared for Be. No measured shift was compared for U.", "limits": "There is no silicon channel, gate metal or fixed charge, and the layer was put at the interface by hand. The potentials have no explicit long-range electrostatics. PET-MAD's energies favour large dipoles more than r²SCAN's do, so it probably exaggerates differences between layers. The slab's free faces can set its gap. The melt's height is fixed by an assumed volume for each oxide, which the added thickness mostly repeats.", "note": "This is one small glass. Its step scatters from glass to glass by 0.6 to 1.2 V, depending on the layer, so only the mean of many is a prediction. A state's shares are as the DFT code divides it among the atoms, and another division would give other shares.", "zero_of_the_shifts": "The blank only adds HfO₂ to HfO₂, which should shift nothing, yet its vacuum step lies 0.26 ± 0.05 V from that of the stack with no layer, for an unknown cause. So the zero of these shifts is unsure by about that much, and those from the blank were mostly more negative than the measured ones. This layer's mean shift is negative from the blank and positive from the stack with no layer, so the calculation doesn't show which way it moves a threshold.", "threshold_shift_of_all_cells_V": {"mean": -0.044, "standard_error": 0.062, "cells": 123, "mean_from_the_stack_with_no_layer": 0.228}, "r2SCAN": {"vacuum_step_hafnia_less_silica_eV": -0.985, "slab_gap_eV": 1.113, "highest_filled_state_shares": {"O": 0.93, "Si": 0.0, "Hf": 0.06, "Be": 0.0, "U": 0.01}, "lowest_empty_state_shares": {"O": 0.11, "Si": 0.0, "Hf": 0.0, "Be": 0.0, "U": 0.89}, "threshold_shift_V": -0.574, "largest_force_left_eV_per_angstrom": 0.116, "dopants": {"Be": {"effective_coordination_number": 3.46, "oxygen_bond_angstrom": 1.592, "share_of_its_oxygens_on_Si": 0.29, "share_of_its_oxygens_on_Hf": 0.71}, "U": {"effective_coordination_number": 3.94, "oxygen_bond_angstrom": 1.974, "share_of_its_oxygens_on_Si": 0.22, "share_of_its_oxygens_on_Hf": 0.59}}, "Si_O_Si_bridges": 43, "oxygens_on_one_Si": 10, "O_O_bonds": 0}, "structure_from_the_learned_potentials": {"cell_angstrom": [10.5, 10.5, 30.0], "elements": "O O Si O O O O Si Si O O Si O O O Si O O Si Si Si O O Si O O O Si O O Si Si O O O O O Si Si O O O Si Si O O Si O O Si O O O O O O O O O Si O Si Si O O O O Si Si O O Si O Hf O Hf O Hf Hf O O Hf Hf O O O O Hf O O O O O O O Hf O Hf O Hf O Hf O O Hf O O Hf O O O Hf O Hf O O O O O Hf O O O Hf O O O O Hf Hf O Hf Hf Hf O O O Hf O O O O O Hf Be O O U O U O U O O O O O O U U O U O O O O O O O Be O O", "tags": "0111010001010011100100100000110011000100101011101110101000011010111101111122111211212222112221121111121221112222222211111211121212211212222112221111111111111111111111111111", "positions_angstrom": [[2.293, 9.936, 7.308], [7.611, 1.193, 10.412], [8.079, 7.407, 11.428], [2.711, 5.302, 11.006], [10.026, 10.475, 7.513], [8.149, 6.611, 12.881], [7.614, 9.796, 6.204], [3.198, 8.731, 6.713], [0.568, 2.601, 8.781], [6.53, 8.022, 11.278], [9.346, 1.275, 5.416], [4.073, 1.655, 11.473], [1.461, 1.271, 8.789], [9.196, 4.045, 5.548], [2.569, 1.098, 11.764], [6.927, 5.455, 9.661], [8.19, 6.347, 10.197], [6.15, 9.936, 8.36], [1.002, 10.329, 8.207], [5.162, 7.06, 11.288], [3.392, 6.002, 7.59], [3.493, 7.612, 7.866], [3.089, 1.118, 17.096], [0.441, 7.893, 5.913], [5.853, 1.203, 6.398], [0.282, 7.858, 7.555], [1.754, 5.787, 7.656], [6.083, 5.442, 6.855], [5.721, 5.625, 10.749], [4.992, 0.536, 10.668], [0.398, 6.431, 8.365], [9.341, 2.633, 6.337], [3.871, 2.956, 10.508], [5.376, 1.784, 15.707], [2.081, 8.043, 5.641], [0.166, 2.857, 7.239], [4.703, 9.292, 6.232], [3.025, 4.155, 9.871], [6.062, 10.117, 6.743], [10.09, 9.16, 5.332], [3.937, 9.435, 16.151], [6.029, 2.026, 8.859], [2.286, 6.853, 10.787], [9.2, 10.286, 6.108], [0.788, 9.464, 9.636], [1.545, 3.726, 9.378], [10.029, 1.843, 14.775], [9.614, 5.577, 7.769], [5.971, 4.522, 16.428], [1.502, 0.701, 12.907], [9.749, 2.55, 9.724], [6.267, 6.156, 8.298], [7.472, 3.935, 9.598], [4.55, 5.86, 6.388], [9.308, 3.271, 14.784], [10.116, 6.56, 5.401], [7.469, 5.895, 6.082], [5.995, 3.833, 6.859], [8.076, 2.392, 7.316], [6.233, 0.641, 9.617], [0.497, 10.13, 12.242], [9.087, 5.544, 6.193], [8.296, 2.739, 10.439], [3.85, 4.76, 8.559], [1.536, 7.902, 11.777], [9.544, 7.008, 17.79], [1.731, 5.075, 18.701], [0.392, 8.96, 11.144], [6.465, 2.39, 7.341], [8.451, 3.39, 11.922], [0.88, 6.664, 9.859], [8.455, 9.903, 15.836], [3.14, 1.796, 20.423], [8.415, 1.03, 20.55], [4.673, 0.472, 22.659], [8.165, 1.733, 24.238], [5.199, 1.68, 18.616], [1.223, 5.804, 20.55], [5.188, 0.199, 17.171], [6.411, 2.884, 24.666], [6.442, 4.042, 13.944], [2.671, 5.998, 17.145], [9.911, 4.319, 23.135], [1.016, 8.794, 15.13], [4.672, 5.721, 22.653], [9.918, 0.443, 24.612], [1.162, 0.477, 22.654], [4.667, 6.981, 24.235], [8.409, 7.773, 20.143], [1.048, 5.887, 15.825], [9.921, 8.134, 24.665], [8.168, 8.449, 22.851], [4.67, 8.448, 22.846], [1.231, 10.036, 18.817], [3.24, 3.987, 16.837], [4.666, 1.734, 24.238], [3.867, 6.713, 15.575], [4.533, 5.862, 20.471], [8.219, 2.476, 19.142], [6.485, 3.163, 19.402], [4.621, 4.24, 19.08], [1.163, 1.734, 24.236], [7.369, 5.108, 18.701], [1.162, 3.201, 22.845], [1.164, 6.984, 24.231], [6.16, 7.014, 20.568], [8.312, 10.25, 19.078], [2.705, 8.447, 19.354], [6.422, 0.443, 24.609], [4.665, 3.195, 22.843], [2.915, 5.692, 24.597], [9.918, 9.571, 23.138], [8.161, 5.727, 22.654], [2.914, 4.314, 23.132], [8.163, 3.2, 22.847], [1.157, 5.724, 22.651], [6.357, 9.634, 21.005], [0.789, 7.614, 19.852], [4.717, 2.044, 12.892], [8.24, 4.457, 13.614], [0.57, 1.43, 15.992], [2.915, 8.131, 24.663], [2.916, 9.807, 20.976], [4.803, 0.453, 20.485], [3.985, 6.799, 18.539], [6.416, 5.692, 24.611], [8.912, 0.658, 14.917], [6.415, 8.133, 24.668], [9.768, 8.926, 19.097], [6.421, 9.567, 23.14], [8.173, 0.476, 22.656], [1.184, 0.81, 20.52], [8.018, 5.846, 20.498], [6.414, 4.318, 23.137], [2.863, 4.518, 20.99], [9.913, 2.885, 24.665], [2.915, 0.442, 24.605], [8.167, 6.981, 24.239], [2.914, 2.883, 24.663], [2.999, 7.089, 20.851], [10.069, 9.886, 20.948], [1.168, 8.451, 22.841], [9.912, 5.693, 24.607], [2.918, 9.567, 23.138], [6.937, 8.333, 20.417], [3.556, 4.376, 13.942], [6.431, 4.496, 21.017], [6.644, 6.151, 16.918], [0.467, 1.84, 13.434], [4.617, 3.181, 14.704], [6.981, 10.164, 16.458], [1.843, 10.329, 16.287], [2.345, 0.267, 14.255], [8.601, 8.54, 14.92], [1.798, 7.906, 17.406], [6.888, 7.752, 17.663], [4.633, 6.878, 12.801], [10.152, 1.941, 20.901], [2.965, 3.102, 18.733], [10.315, 7.377, 16.095], [9.678, 9.477, 16.928], [4.454, 8.142, 14.438], [6.351, 7.273, 15.003], [9.862, 5.042, 20.878], [9.34, 8.416, 11.251], [4.436, 9.706, 18.844], [5.091, 9.537, 13.534], [1.294, 2.265, 18.804], [6.397, 1.757, 20.861], [7.83, 7.231, 14.416], [8.478, 5.983, 15.315], [3.785, 7.518, 10.494]]}, "structure_after_r2SCAN": {"cell_angstrom": [10.5, 10.5, 30.0], "elements": "O O Si O O O O Si Si O O Si O O O Si O O Si Si Si O O Si O O O Si O O Si Si O O O O O Si Si O O O Si Si O O Si O O Si O O O O O O O O O Si O Si Si O O O O Si Si O O Si O Hf O Hf O Hf Hf O O Hf Hf O O O O Hf O O O O O O O Hf O Hf O Hf O Hf O O Hf O O Hf O O O Hf O Hf O O O O O Hf O O O Hf O O O O Hf Hf O Hf Hf Hf O O O Hf O O O O O Hf Be O O U O U O U O O O O O O U U O U O O O O O O O Be O O", "tags": "0111010001010011100100100000110011000100101011101110101000011010111101111122111211212222112221121111121221112222222211111211121212211212222112221111111111111111111111111111", "positions_angstrom": [[2.293, 9.936, 7.308], [7.612, 1.178, 10.398], [8.061, 7.419, 11.348], [2.704, 5.309, 10.992], [10.026, 10.475, 7.513], [8.071, 6.633, 12.799], [7.614, 9.796, 6.204], [3.198, 8.731, 6.713], [0.568, 2.601, 8.781], [6.521, 8.031, 11.149], [9.346, 1.275, 5.416], [4.042, 1.636, 11.407], [1.461, 1.271, 8.789], [9.196, 4.045, 5.548], [2.53, 1.074, 11.633], [6.948, 5.436, 9.629], [8.209, 6.336, 10.149], [6.15, 9.936, 8.36], [1.002, 10.329, 8.207], [5.172, 7.049, 11.188], [3.392, 6.002, 7.59], [3.493, 7.612, 7.866], [3.077, 1.131, 16.96], [0.441, 7.893, 5.913], [5.853, 1.203, 6.398], [0.282, 7.858, 7.555], [1.754, 5.787, 7.656], [6.083, 5.442, 6.855], [5.738, 5.6, 10.706], [4.981, 0.525, 10.634], [0.398, 6.431, 8.365], [9.341, 2.633, 6.337], [3.874, 2.959, 10.476], [5.359, 1.893, 15.61], [2.081, 8.043, 5.641], [0.166, 2.857, 7.239], [4.703, 9.292, 6.232], [3.017, 4.156, 9.86], [6.062, 10.117, 6.743], [10.09, 9.16, 5.332], [3.967, 9.521, 15.898], [6.029, 2.026, 8.859], [2.28, 6.855, 10.76], [9.2, 10.286, 6.108], [0.801, 9.454, 9.627], [1.536, 3.731, 9.38], [10.048, 1.938, 14.633], [9.614, 5.577, 7.769], [5.726, 4.743, 16.25], [1.472, 0.754, 12.801], [9.754, 2.53, 9.725], [6.267, 6.156, 8.298], [7.492, 3.922, 9.552], [4.55, 5.86, 6.388], [9.34, 3.374, 14.694], [10.116, 6.56, 5.401], [7.469, 5.895, 6.082], [5.995, 3.833, 6.859], [8.076, 2.392, 7.316], [6.234, 0.636, 9.603], [0.461, 10.14, 12.221], [9.087, 5.544, 6.193], [8.293, 2.725, 10.406], [3.85, 4.76, 8.559], [1.546, 7.912, 11.765], [9.722, 7.088, 17.637], [1.793, 5.109, 18.477], [0.387, 8.965, 11.125], [6.465, 2.39, 7.341], [8.424, 3.406, 11.88], [0.87, 6.671, 9.86], [8.473, 9.99, 15.604], [3.199, 1.796, 20.186], [8.496, 1.082, 20.325], [4.767, 0.479, 22.408], [8.259, 1.741, 23.987], [5.27, 1.669, 18.407], [1.301, 5.86, 20.319], [5.231, 0.247, 16.944], [6.505, 2.892, 24.416], [6.423, 4.052, 13.868], [2.646, 6.008, 16.886], [10.005, 4.327, 22.884], [1.104, 8.837, 14.986], [4.766, 5.729, 22.402], [10.012, 0.45, 24.361], [1.255, 0.484, 22.403], [4.761, 6.988, 23.984], [8.492, 7.789, 19.92], [1.011, 5.982, 15.565], [10.014, 8.142, 24.414], [8.262, 8.457, 22.6], [4.764, 8.456, 22.595], [1.3, 10.075, 18.546], [3.166, 3.983, 16.587], [4.76, 1.741, 23.987], [3.862, 6.734, 15.381], [4.657, 5.818, 20.237], [8.317, 2.56, 18.926], [6.558, 3.169, 19.143], [4.674, 4.204, 18.83], [1.256, 1.742, 23.986], [7.336, 5.184, 18.428], [1.256, 3.208, 22.594], [1.258, 6.992, 23.98], [6.235, 7.024, 20.32], [8.43, 10.312, 18.844], [2.814, 8.48, 19.105], [6.515, 0.451, 24.358], [4.758, 3.203, 22.592], [3.008, 5.699, 24.346], [10.012, 9.579, 22.887], [8.254, 5.734, 22.403], [3.007, 4.322, 22.882], [8.256, 3.208, 22.596], [1.25, 5.732, 22.4], [6.448, 9.646, 20.737], [0.899, 7.681, 19.669], [4.624, 2.028, 12.854], [8.21, 4.505, 13.522], [0.572, 1.464, 15.841], [3.009, 8.139, 24.412], [2.999, 9.819, 20.718], [4.899, 0.456, 20.25], [4.201, 6.717, 18.159], [6.509, 5.699, 24.36], [8.928, 0.75, 14.702], [6.509, 8.141, 24.417], [9.838, 8.946, 18.895], [6.514, 9.574, 22.89], [8.267, 0.484, 22.405], [1.248, 0.832, 20.307], [8.105, 5.852, 20.234], [6.507, 4.326, 22.886], [2.941, 4.521, 20.726], [10.006, 2.893, 24.414], [3.009, 0.45, 24.354], [8.26, 6.989, 23.988], [3.008, 2.891, 24.412], [3.143, 7.083, 20.511], [10.162, 9.909, 20.71], [1.261, 8.459, 22.59], [10.005, 5.7, 24.356], [3.012, 9.575, 22.887], [7.018, 8.333, 20.174], [3.519, 4.414, 13.742], [6.52, 4.506, 20.758], [6.338, 6.343, 16.867], [0.474, 1.942, 13.282], [4.564, 3.267, 14.588], [7.021, 10.238, 16.243], [1.834, 10.34, 16.162], [2.323, 0.358, 14.151], [8.594, 8.63, 14.667], [1.924, 7.935, 17.213], [6.918, 7.868, 17.572], [4.672, 6.826, 12.703], [10.235, 1.97, 20.698], [2.986, 3.129, 18.545], [10.207, 7.409, 15.824], [9.698, 9.505, 16.672], [4.334, 8.182, 14.21], [6.268, 7.496, 14.896], [9.95, 5.084, 20.601], [9.34, 8.409, 11.214], [4.515, 9.699, 18.595], [4.916, 9.507, 13.183], [1.313, 2.335, 18.621], [6.474, 1.788, 20.62], [7.736, 7.313, 14.3], [8.445, 6.123, 15.216], [3.773, 7.515, 10.439]]}, "run_times": ["melt and quench of 2 cells with the learned potential PET-MAD, 64 runs (172 atoms): 2,895 to 4,950 s each on 4 vCPUs (AMD EPYC, Intel Xeon).", "r²SCAN relaxation, 128 runs (172 atoms): 465 to 4,455 s each on 16 vCPUs (AMD EPYC, Intel Xeon).", "HSE06 single point, 4 runs (172 atoms): 569 to 924 s each on 16 vCPUs (AMD EPYC)."]}